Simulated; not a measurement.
{"formula": "NiO", "space_group": "Fm-3m", "property": "each d shell's own U and V, and the gap and moments with them", "method": {"name": "linear response for U and V in r²SCAN, starting from the crystal as relaxed in r²SCAN+U (U = 2.4 eV on Ni)", "program": "dft", "settings": {"element": "Ni"}, "run_in": "r²SCAN+U+V", "as_run": ["The DFT code calculated U and V by linear response in r²SCAN, from small finite shifts of the levels, in the ground state's magnetic order and with no atom moved, and repeated that until they were self-consistent."], "by_quantity": ["band gap, spin moment of Ni: r²SCAN with its own U and V"], "in_general": "U, the repulsion within a d shell, and V, that with the ligands' p shells, come from their occupations' response to shifted levels, self-consistently in r²SCAN, on the ground state's structure and magnetic order. A U belongs to its functional and orbitals, here the 2+ ions'. Gaps missed measured ones by 0.4 eV on average in chlorides, bromides and chalcogenides, and 1 in oxides. MnF₂'s is over 3 eV too narrow. The DFT code calculates the states, their responses and each U and V. Our own scripts take means, gaps and orbitals' shares from its outputs, and the middle of any V that it gives only as a range.", "caveats": ["U and V are calculated, but the orbitals on which they act were chosen here partly for giving gaps nearer to some measured ones, perhaps including this crystal's."]}, "notes": ["The DFT code calculated U and V by linear response in r²SCAN, from small finite shifts of the levels, in the ground state's magnetic order and with no atom moved, and repeated that until they were self-consistent."], "structure": {"cell": {"a": 4.183}, "sites": [["Ni", "4a", 0, 0, 0], ["O", "4b", 0.5, 0.5, 0.5]], "relaxed_in": "r²SCAN+U (U = 2.4 eV on Ni)", "starting_structure": "a measured one from the Crystallography Open Database"}, "values": {"mean_U_by_linear_response_in_r²SCAN_in_eV": 6.26, "mean_V_to_the_ligands_by_linear_response_in_r²SCAN_in_eV": 0.66, "band_gap_by_r²SCAN+U+V_in_eV": 3.81, "band_gap_by_r²SCAN+U_with_its_own_U_and_no_V_in_eV": 3.8, "largest_moment_of_an_atom_by_r²SCAN+U+V_in_μB": 1.73}, "notes_on_the_results": {"notes": ["U: Ni 6.26 eV. V: Ni–O 0.66 eV at 2.09 Å.", "Raising the d levels of one Ni atom drives electrons out of its shell at 0.0516 per eV with the potential held, and at 0.0391 once the other electrons have responded. U is roughly the difference of those two rates' reciprocals.", "Occupations of the natural d orbitals, out of 1: Ni, 8.20 electrons, majority 1.00 × 5 and minority 1.00 × 3, 0.11 × 2.", "Band gap: U and V give 3.81 eV, the same U alone gives 3.80 eV, and plain r²SCAN gives 2.36 eV.", "Moments within atomic spheres, with U and V, with the same U alone and with neither, in turn: Ni 1.73, 1.75 and 1.58 μB.", "Within 0.3 eV of the k-mesh's band edges, the valence band is 84% O p and 15% Ni d, and the conduction band almost wholly of other orbitals than Ni d and O p. Here d is counted on the 2+ ions' orbitals, and the other orbitals are all the rest, such as s bands and the other cations' empty shells. So large a U sinks the filled d levels too far: the top came out mostly O p even in oxides whose real top is a 3d shell's, such as LiCoO₂, so this can't show whether the real top is d or p."]}, "run_times": {"this_calculation": ["r²SCAN+U+V self-consistent Hubbard parameters by finite-difference linear response in the cell and a supercell, with ground states and bands (32 atoms, 4 k-points, spin-polarised): 2.7 min on 16 vCPUs (Intel Xeon)."]}}